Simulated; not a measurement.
{"material": "amorphous C₄₉H₄₀Si₁₁ at 1.890 g/cm³", "family": "covalent amorphous films", "design": {"base": "C", "second": "H", "second_percent": 40, "third": "Si", "third_percent": 11, "fourth": null, "fourth_percent": 0, "packing": 80}, "nominal_atomic_percent": {"C": 49.0, "H": 40.0, "Si": 11.0}, "method": "One cell of this glass, which learned potentials quenched from the melt and DFT then relaxed. One cell's values scatter about the glass's. Springs hindered gas molecules from forming while it was hot, and where there is Si they also hinder any O from bonding to C or H. The density is an input. So fast a quench leaves far more dangling bonds than a real film has, and the composition may really crystallise or unmix. VASP then calculated the cells in r²SCAN+rVV10 at one k-point, without spin. A cell counts as relaxed if no force is over 0.15 eV/Å. A learned potential proposes how the ions follow a strain or a field, and directions in which it slides are pinned. That can leave one cell's modulus a fifth too high. The moduli are Voigt's averages, an upper bound. Neighbours are counted within 0.4 Å of the sum of their covalent radii but not across four-membered rings, and their means are over the atoms other than hydrogen. The mean bond length averages each kind of bond's median, and leaves out bonds to hydrogen. The formation energy is from the elements' crystals and molecules, whose runs had their own cutoff and k-meshes, with no correction. The electrons' responses are plain r²SCAN's. The spectrum is of independent electrons on a finer mesh, with the empty bands raised by HSE06's shift. The index is at 633 nm, from ε∞ in a finite field, with that spectrum's dispersion. A defect's absorption can pull a cell's index below √ε∞.", "check_against_measurements": {"summary": "Against measurements on deposited films, at their measured densities, this method's mean error, and its root-mean-square error in a change, were: Young's modulus 15% high and 31% (9 cases, and 4 with no value); index 31% high and 76% (10 cases, and 7 with no value); dielectric constant κ 4% low and 23% (13 cases, and 1 with no value). Over amorphous materials of all sorts, they were 1% high and 2% for 50 bond lengths, and 1% high and 13% for 53 coordination numbers. The index did no better than predicting no change. No formation energy or thermal conductivity was compared.", "properties": {"Young's modulus": {"bar": "missed, with an error in a change of 31%, against a bar of 22% and 143% for predicting no change", "least_change_taken_as_resolved": "37%"}, "dielectric constant κ": {"bar": "missed, with an error in a change of 23%, against a bar of 15% and 40% for predicting no change", "least_change_taken_as_resolved": "27%"}, "mean bond length": {"bar": "missed, with an error in a change of 2.7% among films, against a bar of 2% and 22% for predicting no change", "least_change_taken_as_resolved": "4%"}, "mean coordination number": {"bar": "missed, with an error in a change of 13% (15% among films), against a bar of 10% and 69% for predicting no change", "least_change_taken_as_resolved": "17%"}}, "failed": {"refractive index": "an error in a change of 76%, against a bar of 3.5% and 18% for predicting no change"}}, "atoms_in_the_cell": {"C": 68, "H": 56, "Si": 15}, "density_g_per_cm3": 1.89, "youngs_modulus_gpa": 81.25, "mean_coordination": 3.494, "mean_bond_length_angstrom": 1.662, "formation_energy_ev_per_atom": 0.134, "pressure_gpa": 4.709, "bulk_modulus_gpa": 65.897, "shear_modulus_gpa": 31.383, "failures": [], "structure_from_the_learned_potential": {"cubic_cell_side_angstrom": 10.438, "positions_angstrom": {"C": [[9.271, 5.04, 7.03], [2.013, 1.278, 1.35], [4.195, 2.213, 3.463], [5.262, 2.989, 5.568], [6.932, 7.521, 2.242], [10.289, 1.506, 7.709], [4.446, 8.777, 9.165], [4.612, 5.094, 8.172], [4.947, 2.717, 0.541], [5.495, 3.455, 1.69], [0.559, 9.835, 0.93], [4.737, 9.938, 4.313], [0.42, 4.542, 10.424], [7.456, 0.507, 8.385], [7.524, 6.039, 5.375], [4.754, 8.4, 6.192], [7.3, 5.696, 8.512], [4.761, 6.849, 3.272], [6.347, 10.316, 0.032], [2.861, 1.328, 9.311], [2.107, 0.84, 10.364], [1.928, 10.412, 5.222], [5.136, 0.576, 5.109], [5.441, 0.277, 6.416], [4.477, 8.67, 4.827], [5.112, 6.316, 7.672], [6.21, 6.967, 3.487], [3.9, 7.686, 3.861], [4.721, 3.162, 9.722], [1.281, 9.43, 8.936], [5.417, 9.429, 8.419], [0.774, 2.762, 5.676], [8.08, 9.096, 4.509], [0.822, 0.497, 1.943], [2.855, 3.413, 8.219], [4.961, 1.986, 4.729], [9.676, 6.777, 0.997], [6.755, 4.522, 9.08], [0.543, 3.183, 4.289], [6.847, 5.708, 4.068], [2.294, 6.534, 1.472], [6.426, 6.628, 8.001], [1.519, 9.64, 6.484], [8.991, 4.533, 4.222], [5.289, 9.455, 6.964], [10.233, 2.261, 6.449], [7.42, 0.654, 0.733], [0.72, 8.337, 3.265], [3.279, 6.033, 0.46], [3.514, 2.643, 9.113], [4.376, 3.537, 2.752], [7.465, 0.394, 2.218], [4.335, 7.121, 6.788], [8.746, 5.956, 8.242], [9.502, 3.127, 3.879], [9.854, 3.4, 0.127], [6.375, 10.206, 9.079], [2.595, 5.449, 6.933], [1.998, 10.03, 7.846], [7.918, 5.01, 3.235], [3.045, 6.7, 6.503], [5.308, 9.725, 0.731], [3.34, 4.657, 7.769], [1.283, 10.102, 10.202], [5.39, 4.279, 9.034], [8.395, 4.842, 5.71], [2.777, 0.69, 8.055], [4.37, 8.954, 0.077]], "H": [[7.495, 4.11, 2.791], [7.302, 1.721, 0.512], [1.319, 4.203, 9.909], [10.259, 5.416, 6.758], [1.958, 2.358, 1.492], [8.399, 0.383, 0.325], [2.991, 6.326, 9.877], [6.345, 2.941, 2.149], [7.401, 3.804, 9.567], [7.567, 0.239, 7.34], [1.886, 3.105, 7.868], [4.589, 4.323, 3.468], [5.754, 2.837, 6.516], [6.309, 7.717, 4.268], [7.728, 3.996, 5.923], [1.236, 2.677, 3.611], [5.826, 4.445, 1.388], [9.42, 1.744, 8.306], [4.398, 1.819, 0.789], [1.598, 5.116, 6.672], [9.449, 4.055, 7.454], [2.915, 10.114, 4.917], [4.298, 6.404, 0.58], [10.382, 1.165, 1.953], [5.637, 1.083, 7.099], [6.062, 4.992, 4.296], [8.93, 2.293, 4.307], [4.455, 1.421, 2.764], [0.726, 1.664, 8.323], [6.245, 7.723, 1.419], [6.749, 6.183, 6.111], [3.685, 8.203, 8.67], [2.926, 0.947, 1.844], [10.332, 2.479, 0.456], [7.417, 5.372, 0.66], [8.389, 0.286, 8.893], [5.26, 9.822, 1.8], [4.959, 4.002, 5.36], [3.449, 3.838, 2.262], [1.992, 1.031, 5.443], [4.412, 6.151, 2.524], [3.272, 1.145, 7.213], [2.876, 9.226, 2.16], [3.327, 4.942, 0.418], [9.433, 3.009, 2.795], [4.438, 10.095, 3.291], [3.14, 2.044, 3.704], [3.556, 8.501, 0.607], [6.55, 0.697, 2.73], [9.368, 3.17, 9.618], [1.803, 2.77, 6.007], [7.3, 1.591, 8.451], [6.805, 7.59, 7.672], [9.219, 2.353, 6.086], [9.053, 3.623, 0.837], [8.249, 1.013, 2.665]], "Si": [[2.43, 7.896, 2.669], [1.54, 7.766, 6.376], [0.724, 5.64, 1.512], [0.767, 7.692, 8.554], [0.27, 7.183, 4.623], [8.081, 6.154, 1.709], [10.034, 8.459, 1.726], [9.064, 7.814, 7.615], [0.317, 5.046, 3.81], [7.931, 9.067, 2.707], [8.559, 7.605, 5.388], [0.747, 10.135, 3.752], [10.166, 10.086, 7.177], [10.031, 6.086, 9.7], [9.234, 10.294, 5.047]]}}, "structure_relaxed_by_dft": {"cubic_cell_side_angstrom": 10.438, "positions_angstrom": {"C": [[9.247, 5.123, 7.085], [2.019, 1.286, 1.317], [4.174, 2.234, 3.418], [5.234, 3.036, 5.521], [6.965, 7.482, 2.213], [10.245, 1.464, 7.795], [4.477, 8.745, 9.178], [4.607, 5.098, 8.13], [4.974, 2.704, 0.496], [5.488, 3.461, 1.656], [0.679, 9.743, 0.935], [4.749, 9.968, 4.274], [0.413, 4.506, 10.428], [7.329, 0.679, 8.343], [7.504, 6.062, 5.396], [4.729, 8.429, 6.165], [7.267, 5.776, 8.557], [4.772, 6.868, 3.226], [6.364, 10.34, 0.004], [2.91, 1.291, 9.283], [2.199, 0.774, 10.36], [1.894, 10.346, 5.248], [5.092, 0.614, 5.084], [5.328, 0.327, 6.411], [4.482, 8.692, 4.788], [5.101, 6.326, 7.635], [6.216, 6.973, 3.471], [3.906, 7.7, 3.83], [4.733, 3.155, 9.678], [1.465, 9.272, 8.994], [5.377, 9.468, 8.408], [0.73, 2.702, 5.747], [8.179, 9.065, 4.416], [0.867, 0.45, 1.91], [2.862, 3.389, 8.172], [4.932, 2.025, 4.692], [9.714, 6.723, 1.041], [6.742, 4.579, 9.105], [0.498, 3.116, 4.355], [6.834, 5.713, 4.089], [2.287, 6.559, 1.428], [6.39, 6.686, 8.018], [1.42, 9.597, 6.523], [8.976, 4.515, 4.295], [5.22, 9.496, 6.953], [10.184, 2.266, 6.556], [7.459, 0.666, 0.69], [0.742, 8.331, 3.263], [3.274, 6.037, 0.403], [3.533, 2.618, 9.061], [4.34, 3.554, 2.692], [7.519, 0.377, 2.169], [4.325, 7.123, 6.735], [8.715, 6.054, 8.302], [9.446, 3.083, 3.967], [9.82, 3.39, 0.201], [6.32, 10.285, 9.044], [2.619, 5.403, 6.827], [1.986, 9.96, 7.86], [7.911, 4.985, 3.288], [3.054, 6.679, 6.427], [5.384, 9.688, 0.733], [3.347, 4.632, 7.7], [1.453, 9.988, 10.216], [5.382, 4.299, 9.012], [8.376, 4.869, 5.767], [2.752, 0.646, 8.039], [4.449, 8.89, 0.1]], "H": [[7.482, 4.079, 2.858], [7.358, 1.742, 0.481], [1.281, 4.134, 9.879], [10.242, 5.491, 6.81], [1.861, 2.37, 1.374], [8.427, 0.379, 0.25], [3.064, 6.437, 9.84], [6.324, 2.939, 2.139], [7.395, 3.865, 9.594], [7.46, 0.432, 7.29], [1.878, 3.089, 7.847], [4.523, 4.363, 3.395], [5.736, 2.894, 6.47], [6.318, 7.738, 4.235], [7.705, 4.028, 6.009], [1.169, 2.562, 3.686], [5.831, 4.451, 1.352], [9.437, 1.737, 8.462], [4.474, 1.772, 0.742], [1.633, 5.048, 6.533], [9.434, 4.152, 7.553], [2.855, 9.946, 4.959], [4.328, 6.28, 0.585], [10.381, 1.049, 1.89], [5.455, 1.145, 7.1], [6.038, 5.006, 4.313], [8.861, 2.252, 4.422], [4.468, 1.439, 2.73], [0.738, 1.53, 8.344], [6.289, 7.639, 1.367], [6.72, 6.219, 6.12], [3.737, 8.126, 8.702], [2.93, 1.064, 1.867], [10.288, 2.468, 0.555], [7.478, 5.293, 0.682], [8.271, 0.513, 8.851], [5.376, 9.747, 1.809], [4.927, 4.051, 5.31], [3.414, 3.828, 2.173], [2.07, 0.961, 5.452], [4.42, 6.178, 2.47], [3.175, 1.127, 7.169], [2.91, 9.273, 2.163], [3.218, 4.95, 0.287], [9.357, 2.942, 2.885], [4.476, 10.122, 3.243], [3.119, 2.036, 3.649], [3.683, 8.387, 0.659], [6.616, 0.688, 2.706], [9.301, 3.138, 9.711], [1.769, 2.647, 6.05], [7.103, 1.756, 8.421], [6.779, 7.642, 7.68], [9.165, 2.411, 6.21], [9.042, 3.662, 0.924], [8.335, 0.954, 2.626]], "Si": [[2.458, 7.925, 2.636], [1.522, 7.709, 6.364], [0.755, 5.584, 1.542], [0.854, 7.594, 8.553], [0.275, 7.135, 4.58], [8.112, 6.093, 1.74], [10.085, 8.401, 1.714], [9.124, 7.944, 7.639], [0.312, 4.982, 3.817], [7.965, 9.03, 2.613], [8.578, 7.6, 5.392], [0.752, 10.129, 3.739], [10.013, 10.117, 7.071], [10.04, 6.079, 9.733], [9.198, 10.39, 4.929]]}}, "run_times": ["melt and quenches on learned NEPs in LAMMPS, and an anneal on PET-MAD-S 1.6, 6 runs (139 to 141 atoms): 4,845 to 12,437 s each on 4 vCPUs (AMD EPYC, Intel Xeon).", "r²SCAN+rVV10 relaxation in VASP, 6 runs (139 to 141 atoms): 434 to 1,498 s each on 16 vCPUs (AMD EPYC, Intel Xeon).", "r²SCAN response to a field in VASP, with no result, 3 runs: 53 to 103 s each on 16 vCPUs (AMD EPYC, Intel Xeon).", "r²SCAN+rVV10 elastic constants in VASP, 6 runs (139 to 141 atoms): 594 to 1,380 s each on 16 vCPUs (AMD EPYC, Intel Xeon).", "HSE06 levels in VASP, 4 runs (139 to 141 atoms): 76 to 690 s each on 16 vCPUs (AMD EPYC, Intel Xeon).", "r²SCAN optical spectrum in VASP, 4 runs (139 to 141 atoms): 520 to 1,083 s each on 16 vCPUs (AMD EPYC).", "r²SCAN response to a field in VASP (139 atoms): 2,112 s on 16 vCPUs (AMD EPYC).", "r²SCAN+rVV10 force constants in VASP (139 atoms): 774 s on 16 vCPUs (AMD EPYC)."]}